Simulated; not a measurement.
{"formula": "Mg2FeWO6", "space_group": "P1", "property": "band gap", "method": {"name": "HSE06, without phonons or spin–orbit coupling, but for the values that name the coupling", "program": "dft", "known_error": "In our tests on 44 magnetic insulators of 3d metals, HSE06 missed the measured gap, mostly an edge of absorption, by 0.7 eV on average, and was usually too wide."}, "notes": ["Whether the gap is direct is judged in the zone of the magnetic cell, which is twice as large as the crystal's primitive cell and folds its bands.", "That is with the moments along c, and is only an estimate, since a magnet's band edges may be other states in the two methods.", "The remaining notes are on the crystal's structure and ground state.", "r²SCAN+U can choose the wrong magnetic order, or give one to a crystal that really has none."], "caution": "The crystal's structure or ground state is in some doubt; see the notes after the results.", "structure": {"cell": {"a": 5.147, "b": 5.157, "c": 5.49, "alpha": 117.08, "beta": 91.11, "gamma": 119.55}, "sites": [["Mg", "1a", 0, 0, 0], ["Mg", "1a", 0.5005, 0.9989, 0.4988], ["Fe", "1a", 0.2173, 0.4319, 0.6424], ["W", "1a", 0.7028, 0.4068, 0.1113], ["O", "1a", 0.0721, 0.8627, 0.302], ["O", "1a", 0.3221, 0.9389, 0.8347], ["O", "1a", 0.4413, 0.5152, 0.3039], ["O", "1a", 0.6076, 0.5124, 0.8243], ["O", "1a", 0.8052, 0.2397, 0.313], ["O", "1a", 0.8954, 0.2208, 0.8297]], "relaxed_in": "r²SCAN+U (U = 2.5 eV on Fe and 3 eV on W)", "starting_structure": "a calculated one from the Alexandria database"}, "values": {"band_gap_eV": 2.25, "gap_type": "indirect", "least_direct_gap_eV": 2.31, "band_gap_with_spin_orbit_eV": 2.16, "sizes_of_the_largest_moments_within_atomic_spheres_μB": {"Fe": 3.37}}, "ground_state": {"method": "r²SCAN+U", "program": "dft", "energy_above_hull_meV_per_atom": 30, "band_gap_eV": 1.83, "band_gap_with_spin_orbit_eV": 1.74, "magnetic_order": "antiferromagnetic"}, "notes_on_the_results": {"notes": ["The gap with spin–orbit coupling is HSE06's, less the 0.09 eV that the coupling takes from the gap in r²SCAN+U on this structure.", "The remaining notes are on the crystal's structure and ground state.", "The lowest calculated mixture of competing phases rests on the fitted energy of Fe, with which that metal's compounds are usually off by 0.1 eV for each of its atoms, and seldom by over 0.3. Alloys and other metal-rich compounds of Fe are left out in r²SCAN+U, and one of them might lower the mixture."]}, "run_times": {"this_property": ["HSE06 single point with band energies, 2 runs (20 atoms, 32 k-points, bands at 1 k-point, spin-polarised): 76 s each on 16 vCPUs (AMD EPYC).", "PBEsol+U single point, 2 runs (20 atoms, 12 k-points, spin-polarised): 13 to 21 s each on 4 vCPUs (Intel Xeon).", "PBEsol+U search for the lowest filling of the orbitals (20 atoms, 12 k-points, spin-polarised, light settings): 71 s on 4 vCPUs (AMD EPYC).", "Together these used 48 vCPU-minutes."]}}